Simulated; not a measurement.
{"formula": "Ti3AlC2", "space_group": "P6_3/mmc", "property": "sound speeds, the Debye temperature, and rough estimates of the thermal conductivity", "method": {"name": "Christoffel's equation for sound, starting from the crystal as relaxed in AM05", "program": "VASP 6.6.1", "run_in": "AM05", "by_quantity": ["Debye temperature, longitudinal speed of sound, transverse speed of sound: AM05, from the elastic constants"], "in_general": "The elastic constants, from strained cells in the ground state's own method, give the speeds and the Debye temperature. Cahill's model gives the conductivity of a glass, and Slack's formula a rough one for the crystal, with no scattering calculated and the anharmonicity guessed from Poisson's ratio. In our test on 51 measured crystals, with r²SCAN's elastic constants, Slack's was typically off by a factor of 2.6, either way. The ground state's own program gives the stresses. Our own scripts fit the elastic constants to them, and apply the published formulas."}, "values": {"longitudinal_sound_speed_of_a_polycrystal_in_km/s": 8.97, "shear_sound_speed_of_a_polycrystal_in_km/s": 5.58, "Debye_mean_of_the_sound_speeds_in_km/s": 6.15, "highest_sound_speed_in_any_direction_in_km/s": 9.31, "lowest_sound_speed_in_any_direction_in_km/s": 5.41, "acoustic_impedance_of_a_polycrystal_in_MRayl": 39.0, "Debye_temperature_from_the_elastic_constants_in_K": 791, "least_lattice_thermal_conductivity_at_300_K_by_Cahill's_model_in_W/(m_K)": 1.48, "lattice_thermal_conductivity_at_300_K_by_Slack's_formula_in_W/(m_K)": null}, "structure": {"cell": {"a": 3.046, "c": 18.514}, "sites": [["Ti", "2a", 0, 0, 0], ["Ti", "4f", "1/3", "2/3", 0.1266], ["Al", "2b", 0, 0, 0.25], ["C", "4f", "1/3", "2/3", 0.569]], "relaxed_in": "AM05", "starting_structure": "a calculated one from the Materials Project"}, "notes_on_the_results": {"notes": ["Sound, from the elastic constants by VASP's AM05: in a polycrystal 8.97 km/s lengthwise and 5.58 in shear, from a bulk modulus of 169 GPa, a shear modulus of 135 GPa and a density of 4.34 g/cm³. Its acoustic impedance is 39.0 MRayl.", "The three waves' speeds in km/s are 9.31, 5.83 and 5.41 along a; 8.45, 5.41 and 5.41 along c. Over all directions they range from 5.41 to 9.31.", "Debye temperature: 791 K, from a mean speed of 6.15 km/s, which is over the single crystal's directions and weights the slowest waves most.", "Cahill's model gives 1.48 W/(m K) at 300 K for the conductivity that its lattice would have as a glass, which is roughly the least that it could have.", "In AM05 it is a metal, whose electrons carry and scatter heat, so Slack's estimate is left out."]}, "run_times": {"this_calculation": ["The learned potential PET-OMat, finite-difference Hessian to precondition DFT's relaxation, 4 runs (12 atoms): 12 to 13 s each on 4 vCPUs (AMD EPYC), summing to 51 s.", "VASP, AM05 relaxation in a fixed cell for the elastic constants, 4 runs (12 atoms, 1,444 k-points, 3 steps): 6.1 to 37 min each on 16 vCPUs, summing to 77 min.", "Together these used 21 vCPU-hours."]}}